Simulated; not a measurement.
{"formula": "Na2Si2S5", "space_group": "Cmcm", "property": "spin–orbit splittings at the band edges", "method": {"name": "r²SCAN with spin–orbit coupling", "program": "dft", "known_error": "In our tests on 11 semiconductors with no atom heavier than tellurium, r²SCAN's split-off energies were typically 5% under the measured ones (in Carrier and Wei, arXiv:cond-mat/0403409), while its gaps are usually too narrow, and its spin splittings have had only one test against measurement (Sakano et al., arXiv:1205.3005)."}, "notes": ["The bands, and so the gap, were made self-consistent with spin–orbit coupling, with no atom moved.", "The crystal has an inversion, which with time reversal keeps every level twofold, so no band's spins are split.", "Coordinates of k are in the reciprocal axes of the conventional cell.", "The remaining notes are on the crystal's structure and ground state.", "The gap in r²SCAN is typically 20 to 30% too narrow, by our tests."], "values": {"r²SCAN_gap_without_the_coupling_eV": 3.95, "r²SCAN_gap_with_the_coupling_eV": 3.94, "valence_top_at": "near k = (0, 0.67, 0)", "conduction_bottom_at": "zone-boundary point k = (1, 0, 0)", "valence_spin_splitting_meV": 0, "valence_spin_splitting_coefficient_α_eV_Å": 0, "conduction_spin_splitting_meV": 0, "conduction_spin_splitting_coefficient_α_eV_Å": 0}, "structure": {"cell": {"a": 12.756, "b": 12.696, "c": 10.43}, "sites": [["Na", "8e", 0.1515, 0, 0], ["Na", "8g", 0.1616, 0.2554, 0.25], ["Si", "8f", 0, 0.2534, 0.5842], ["Si", "8g", 0.1352, 0.5519, 0.25], ["S", "4c", 0, 0.4526, 0.25], ["S", "4c", 0, 0.8453, 0.25], ["S", "8f", 0, 0.1593, 0.0768], ["S", "8g", 0.2331, 0.9599, 0.25], ["S", "16h", 0.1396, 0.3494, 0.5819]], "relaxed_in": "r²SCAN", "starting_structure": "a measured one from the Crystallography Open Database"}, "ground_state": {"method": "r²SCAN", "program": "dft", "energy_above_hull_meV_per_atom": 0, "magnetic_order": "none"}, "notes_on_the_results": {"notes": ["Without the coupling, neither edge is a threefold level that lies clear of the other bands, so no split-off energy is given."]}, "run_times": {"this_property": ["r²SCAN+SOC single point with band energies (36 atoms, 16 k-points, with a search for the band edges over many further k-points): 45 s on 16 vCPUs (AMD EPYC)."]}}